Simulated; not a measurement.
{"formula": "Ca2PdAs", "space_group": "P2_1/m", "property": "plasma frequency and Fermi velocity", "method": {"name": "r²SCAN", "program": "The DFT code and BoltzTraP2 26.3.1", "known_error": "In our tests on 28 metals, its plasma frequencies missed the measured ones by 13% in the median and were mostly too high, most of all in the magnets Fe and FeSn, at 1.7 and 2.6 times the measured."}, "notes": ["BoltzTraP2 interpolated the bands from 303 irreducible k-points. The sums over the Fermi surface are at 300 K, without spin–orbit coupling. The plasma frequency is Drude's, unscreened. All electrons are taken to have one mean free path λ, which isn't calculated. Correlations that make electrons heavier are left out."], "structure": {"cell": {"a": 5.732, "b": 4.429, "c": 7.997, "beta": 109.26}, "sites": [["Ca", "2e", 0.2014, 0.25, 0.422], ["Ca", "2e", 0.7111, 0.25, 0.933], ["Pd", "2e", 0.1616, 0.25, 0.7834], ["As", "2e", 0.6475, 0.25, 0.2942]], "relaxed_in": "r²SCAN", "starting_structure": "a calculated one from the Alexandria database"}, "values": {"plasma_frequency_eV": 2.18, "rms_fermi_velocity_1e5_m_per_s": 2.74, "resistivity_times_mean_free_path_1e-16_ohm_m2": 30.6, "lowest_plasma_frequency_eV": 1.23, "highest_plasma_frequency_eV": 2.63, "resistivity_times_mean_free_path_along_best_axis_1e-16_ohm_m2": 23.1, "resistivity_times_mean_free_path_along_worst_axis_1e-16_ohm_m2": 79.5}, "ground_state": {"method": "r²SCAN", "program": "dft", "energy_above_hull_meV_per_atom": 136, "magnetic_order": "none"}, "notes_on_the_results": {"notes": ["The plasma frequency is 2.63 eV along b, 2.42 at 20° from [10−1] and 1.23 along [101], with a root mean square of 2.18. On their own k-mesh, these sums have 0.58 states per eV and atom at the Fermi level.", "The resistivity times λ is 23.1 × 10⁻¹⁶ Ω m² along b, 23.8 at 17° from [10−1] and 79.5 at 2° from [101], with a harmonic mean of 30.6."]}, "run_times": {"this_property": ["r²SCAN single point with band energies, 3 runs (8 atoms, 252 k-points): from 11 s (bands at 320 k-points) to 12 s (bands at 303 k-points) on 16 vCPUs (AMD EPYC), summing to 35 s.", "BoltzTraP2, band interpolation and Boltzmann transport, 2 runs (8 atoms, 4 bands): 3 s (112 irreducible k-points) and 3 s (303 irreducible k-points) on 4 vCPUs (AMD EPYC).", "Together these used 9.7 vCPU-minutes."]}}